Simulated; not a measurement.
{"material": "amorphous Hf₀.₆Al₀.₄O₁.₈ on monolayer MoTe₂", "family": "amorphous insulators on monolayer channels", "design": {"channel": "MoTe2", "host": "Hf", "guest": "Al", "share": 0.4, "nitrogen": 0}, "what": "one cell of amorphous Hf₀.₆Al₀.₄O₁.₈", "formula": "Al16Hf24O72", "method": "Quenched from the melt with the learned potential PET-MAD, which also gave the vibrations, and relaxed with its cell in r²SCAN (our DFT code). The gap with vibrations is from one snapshot, so its difference from the gap at rest is noisy. A gap is at Γ. It passes over one filled level for every 20 anions, and up to as many empty ones that are spread over fewer than ten atoms. The optical permittivity is from r²SCAN in VASP.", "check_against_measurements": {"summary": "This method failed its check, against 20 barriers for holes by photoemission on MoS₂ and WS₂ of one or more layers. A change of insulator was 1.31 eV off (root mean square), where 0.5 was allowed and predicting no change gives 1.28. The values were 1.0 eV off, and the worst, one each of TiO₂ and ZnO, 2.5 eV. Three changes of channel on silica were 0.95 eV off, against 0.57. Six conduction edges by internal photoemission were from 0.4 eV too low to 1.4 eV too high. These figures are from before hydrogen was tethered to the anions in the melt. The channel's gap, which the barrier for electrons subtracts, is unchecked, as are the density, the permittivity and the bonds.", "properties": {}}, "caveats": ["By our own rule, a cell is partly crystallised if its cations' strongest Bragg peak is over half a perfect crystal's. Glassy ones have 0.15 to 0.4 of it, and some lie between.", "The hybrid's gaps of these glasses can miss those of real films by about 2 eV either way. Silica's is 9.9 eV against a measured 8.9 (Afanas'ev and Stesmans, 2000)."], "quench_ps": 14.1, "partly_crystallised": false, "density_g_cm3": 6.97, "optical_permittivity_zz": 3.605, "gap_ev": {"r2scan": 4.773, "hse06": 5.857, "dielectric_dependent_pbe0": 6.876, "dielectric_dependent_pbe0_with_vibrations": 6.692}, "cations": {"Al": {"anions_around": 4.562, "median_bond_angstrom": 1.815}, "Hf": {"anions_around": 6.417, "median_bond_angstrom": 2.117}}, "largest_force_left_ev_angstrom": 0.037, "structure_from_learned_potential": {"lattice_angstrom": [[11.218, 0.0, 0.0], [0.0, 11.218, 0.0], [0.0, 0.0, 11.218]], "sites_fractional": [["O", 0.656, 0.8506, 0.1542], ["Al", 0.067, 0.8012, 0.8631], ["Al", 0.7346, 0.1323, 0.0358], ["Al", 0.0672, 0.7168, 0.0972], ["Hf", 0.3331, 0.5955, 0.0071], ["O", 0.6465, 0.2787, 0.0581], ["O", 0.9982, 0.1859, 0.2129], ["O", 0.6865, 0.1102, 0.1898], ["Hf", 0.7829, 0.5877, 0.1682], ["O", 0.0949, 0.1349, 0.9082], ["O", 0.6288, 0.5271, 0.2131], ["Hf", 0.6408, 0.2016, 0.7802], ["Al", 0.504, 0.8559, 0.1273], ["O", 0.4845, 0.0907, 0.7547], ["O", 0.2999, 0.9647, 0.8871], ["O", 0.3227, 0.4377, 0.6391], ["O", 0.6591, 0.5374, 0.51], ["O", 0.0941, 0.9105, 0.7454], ["O", 0.0143, 0.7877, 0.4761], ["Al", 0.8927, 0.2927, 0.6586], ["Hf", 0.3123, 0.7465, 0.3415], ["Hf", 0.0097, 0.5903, 0.4502], ["Al", 0.1736, 0.5087, 0.26], ["Al", 0.4691, 0.8296, 0.5956], ["O", 0.4691, 0.2134, 0.5175], ["O", 0.4668, 0.2971, 0.8929], ["Hf", 0.3782, 0.2837, 0.3878], ["O", 0.3146, 0.6146, 0.1882], ["O", 0.7637, 0.3214, 0.3103], ["Al", 0.9973, 0.4676, 0.039], ["O", 0.1706, 0.6262, 0.3728], ["Hf", 0.9435, 0.8205, 0.6537], ["O", 0.8273, 0.9848, 0.0597], ["O", 0.5029, 0.2983, 0.2369], ["O", 0.0366, 0.4443, 0.3358], ["O", 0.0484, 0.6902, 0.7447], ["Hf", 0.493, 0.9621, 0.8783], ["O", 0.6838, 0.1262, 0.6319], ["Hf", 0.7268, 0.9856, 0.5321], ["O", 0.7074, 0.6569, 0.001], ["Hf", 0.7426, 0.6971, 0.4837], ["O", 0.8911, 0.645, 0.5843], ["Hf", 0.4588, 0.501, 0.2485], ["Hf", 0.4317, 0.434, 0.7818], ["O", 0.4578, 0.4412, 0.4219], ["O", 0.0997, 0.5572, 0.1234], ["O", 0.4442, 0.9991, 0.0677], ["O", 0.742, 0.5983, 0.7635], ["Hf", 0.2599, 0.8808, 0.0508], ["Hf", 0.1736, 0.3359, 0.6292], ["O", 0.7324, 0.8522, 0.3874], ["O", 0.086, 0.0559, 0.4235], ["O", 0.9094, 0.7223, 0.1057], ["O", 0.0678, 0.337, 0.9909], ["O", 0.1512, 0.7957, 0.2065], ["Hf", 0.2338, 0.2862, 0.9424], ["O", 0.4676, 0.6565, 0.3457], ["O", 0.6397, 0.0842, 0.919], ["O", 0.8239, 0.4264, 0.6437], ["O", 0.3567, 0.736, 0.5287], ["O", 0.9067, 0.9929, 0.5951], ["O", 0.4804, 0.8246, 0.7534], ["O", 0.3764, 0.8583, 0.2165], ["O", 0.3445, 0.2233, 0.0719], ["O", 0.8841, 0.1838, 0.005], ["O", 0.2441, 0.9069, 0.4013], ["O", 0.4707, 0.577, 0.8957], ["Al", 0.4572, 0.0876, 0.5998], ["Hf", 0.006, 0.0622, 0.083], ["Hf", 0.9302, 0.2973, 0.3263], ["O", 0.2824, 0.4008, 0.2765], ["O", 0.9346, 0.2487, 0.5103], ["O", 0.8318, 0.2242, 0.7872], ["O", 0.9008, 0.8213, 0.8464], ["O", 0.3016, 0.04, 0.5992], ["O", 0.2574, 0.2427, 0.7721], ["Al", 0.4876, 0.3084, 0.0513], ["Hf", 0.773, 0.9639, 0.2513], ["Hf", 0.4742, 0.5873, 0.5209], ["Hf", 0.7959, 0.8179, 0.9904], ["O", 0.8781, 0.4482, 0.1357], ["O", 0.428, 0.4535, 0.0764], ["O", 0.5258, 0.5702, 0.6938], ["O", 0.1985, 0.0342, 0.1258], ["O", 0.5992, 0.3662, 0.721], ["O", 0.2244, 0.2443, 0.4836], ["O", 0.0684, 0.8872, 0.0047], ["O", 0.5312, 0.9636, 0.5405], ["O", 0.421, 0.7743, 0.0112], ["O", 0.6412, 0.8521, 0.9006], ["Al", 0.6805, 0.4895, 0.6599], ["Al", 0.994, 0.1047, 0.5371], ["Al", 0.3409, 0.0938, 0.162], ["Hf", 0.196, 0.055, 0.7573], ["O", 0.5783, 0.7365, 0.5393], ["O", 0.0663, 0.4835, 0.5858], ["O", 0.9549, 0.9509, 0.2321], ["O", 0.9527, 0.5397, 0.9116], ["O", 0.0149, 0.3479, 0.7556], ["O", 0.767, 0.8271, 0.6198], ["Al", 0.9687, 0.2446, 0.885], ["Al", 0.6558, 0.2647, 0.2192], ["O", 0.0838, 0.1532, 0.6548], ["O", 0.7982, 0.0702, 0.3948], ["Al", 0.245, 0.0659, 0.4466], ["Hf", 0.6031, 0.6826, 0.839], ["Hf", 0.9436, 0.539, 0.7393], ["Hf", 0.074, 0.8904, 0.3478], ["O", 0.2713, 0.4569, 0.8985], ["O", 0.1828, 0.7167, 0.97], ["O", 0.8534, 0.6238, 0.3449], ["O", 0.3354, 0.1159, 0.3177]]}, "structure_after_r2scan": {"lattice_angstrom": [[10.758, 0.065, 0.238], [0.065, 11.753, -0.22], [0.238, -0.22, 11.066]], "sites_fractional": [["O", 0.6646, 0.8518, 0.1687], ["Al", 0.0717, 0.8099, 0.8617], ["Al", 0.7443, 0.12, 0.0198], ["Al", 0.0678, 0.693, 0.1023], ["Hf", 0.3275, 0.5847, 0.0064], ["O", 0.6592, 0.2705, 0.037], ["O", 0.0097, 0.1888, 0.2084], ["O", 0.6902, 0.1189, 0.1789], ["Hf", 0.7748, 0.5877, 0.1624], ["O", 0.1447, 0.1393, 0.925], ["O", 0.6207, 0.5058, 0.1831], ["Hf", 0.6375, 0.2225, 0.7956], ["Al", 0.5198, 0.8375, 0.1034], ["O", 0.4196, 0.0815, 0.7714], ["O", 0.2963, 0.9367, 0.8932], ["O", 0.3384, 0.4721, 0.6299], ["O", 0.6599, 0.5505, 0.5105], ["O", 0.1026, 0.9133, 0.7439], ["O", 0.0103, 0.7914, 0.4697], ["Al", 0.8909, 0.3154, 0.6574], ["Hf", 0.3119, 0.7346, 0.3388], ["Hf", 0.0011, 0.5918, 0.4483], ["Al", 0.1691, 0.4984, 0.2587], ["Al", 0.4576, 0.8281, 0.597], ["O", 0.4527, 0.2127, 0.5262], ["O", 0.4738, 0.3004, 0.8868], ["Hf", 0.3732, 0.2821, 0.3944], ["O", 0.3139, 0.6002, 0.1882], ["O", 0.7794, 0.3179, 0.3016], ["Al", 0.002, 0.463, 0.0195], ["O", 0.1661, 0.6178, 0.3675], ["Hf", 0.9427, 0.8301, 0.6547], ["O", 0.8296, 0.9856, 0.0588], ["O", 0.5086, 0.2983, 0.2256], ["O", 0.0259, 0.4422, 0.3372], ["O", 0.0517, 0.7046, 0.7401], ["Hf", 0.488, 0.9627, 0.8767], ["O", 0.6312, 0.1194, 0.6533], ["Hf", 0.7165, 0.9888, 0.5422], ["O", 0.7003, 0.6663, 0.0105], ["Hf", 0.7399, 0.7134, 0.4831], ["O", 0.886, 0.6602, 0.587], ["Hf", 0.4507, 0.4839, 0.2456], ["Hf", 0.4389, 0.441, 0.7775], ["O", 0.4618, 0.4329, 0.4197], ["O", 0.1051, 0.5428, 0.1175], ["O", 0.4437, 0.9768, 0.0687], ["O", 0.7451, 0.6024, 0.7734], ["Hf", 0.2603, 0.8661, 0.058], ["Hf", 0.1852, 0.3751, 0.638], ["O", 0.7426, 0.8659, 0.3965], ["O", 0.0933, 0.0554, 0.4406], ["O", 0.9093, 0.7214, 0.1086], ["O", 0.0727, 0.335, 0.9709], ["O", 0.1418, 0.7855, 0.2093], ["Hf", 0.2563, 0.2944, 0.9416], ["O", 0.4635, 0.6344, 0.3467], ["O", 0.6373, 0.0821, 0.9047], ["O", 0.8354, 0.4458, 0.6267], ["O", 0.3432, 0.7353, 0.5307], ["O", 0.9016, 0.9963, 0.5961], ["O", 0.4905, 0.8251, 0.7546], ["O", 0.3899, 0.8261, 0.2074], ["O", 0.3611, 0.1983, 0.061], ["O", 0.9039, 0.1594, 0.9726], ["O", 0.2482, 0.8985, 0.3903], ["O", 0.4908, 0.5523, 0.9148], ["Al", 0.4589, 0.0937, 0.6123], ["Hf", 0.0184, 0.0608, 0.0779], ["Hf", 0.945, 0.2869, 0.3405], ["O", 0.2763, 0.3925, 0.2812], ["O", 0.9367, 0.2371, 0.5231], ["O", 0.8222, 0.2431, 0.7781], ["O", 0.8957, 0.828, 0.8491], ["O", 0.2912, 0.0488, 0.5916], ["O", 0.2682, 0.2756, 0.7625], ["Al", 0.4909, 0.2983, 0.0528], ["Hf", 0.7637, 0.9782, 0.257], ["Hf", 0.468, 0.5828, 0.5225], ["Hf", 0.7992, 0.8201, 0.0051], ["O", 0.8696, 0.4576, 0.1107], ["O", 0.3882, 0.422, 0.0701], ["O", 0.5254, 0.5832, 0.7026], ["O", 0.202, 0.0167, 0.1445], ["O", 0.6099, 0.377, 0.7117], ["O", 0.2073, 0.2829, 0.4913], ["O", 0.0727, 0.899, 0.9994], ["O", 0.5165, 0.9599, 0.5472], ["O", 0.4229, 0.7479, 0.9981], ["O", 0.6233, 0.851, 0.939], ["Al", 0.6851, 0.5044, 0.6578], ["Al", 0.0039, 0.1069, 0.5692], ["Al", 0.346, 0.0848, 0.1581], ["Hf", 0.2147, 0.0478, 0.7694], ["O", 0.5665, 0.7382, 0.5268], ["O", 0.0726, 0.5096, 0.5889], ["O", 0.9515, 0.9672, 0.2384], ["O", 0.9759, 0.5563, 0.9088], ["O", 0.0178, 0.3591, 0.7463], ["O", 0.7573, 0.836, 0.6277], ["Al", 0.9967, 0.2285, 0.8562], ["Al", 0.6709, 0.2689, 0.204], ["O", 0.0587, 0.1428, 0.7137], ["O", 0.7588, 0.082, 0.4043], ["Al", 0.2594, 0.0421, 0.4379], ["Hf", 0.5912, 0.6847, 0.8555], ["Hf", 0.9443, 0.5607, 0.7389], ["Hf", 0.0676, 0.8971, 0.348], ["O", 0.269, 0.4676, 0.8821], ["O", 0.1773, 0.7135, 0.9749], ["O", 0.845, 0.6275, 0.3395], ["O", 0.3423, 0.1148, 0.3181]]}, "run_times": ["r²SCAN and HSE06 on the channel in our DFT code, 2 runs (3 to 12 atoms): 17 to 235 s each on 16 vCPUs (AMD EPYC, Intel Xeon).", "melt, quench and vibrations of the glass with PET-MAD, 6 runs (112 atoms): 1,629 to 2,533 s each on 4 vCPUs (AMD EPYC).", "r²SCAN relaxation of the glass in our DFT code, 6 runs (112 atoms): 223 to 724 s each on 16 vCPUs (AMD EPYC, Intel Xeon).", "levels of the glass in our DFT code, once with HSE06 and twice with dielectric-dependent PBE0, 6 runs (112 atoms): 414 to 774 s each on 16 vCPUs (AMD EPYC, Intel Xeon).", "melt and quench of the film with PET-MAD, 16 runs (152 atoms): 2,379 to 5,106 s each on 4 vCPUs (AMD EPYC).", "relaxation of the sheet on the film with PET-MAD and D3, 16 runs (188 atoms): 574 to 881 s each on 4 vCPUs (AMD EPYC).", "r²SCAN+rVV10 relaxation of the stack in our DFT code, 16 runs (188 atoms): 121 to 443 s each on 16 vCPUs (AMD EPYC, Intel Xeon)."]}